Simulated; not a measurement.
{"formula": "CaGe2VO6", "space_group": "C2/c", "property": "Bader charges", "method": {"name": "r²SCAN+U (U = 1 eV on V), with Bader's analysis of the density", "program": "our DFT code", "known_error": "In our tests on over 100 crystals, our DFT code's and VASP's mean charges of an element differed by 0.01 e in the median, and by about 0.3 e at most, in perchlorates, where our DFT code's match a calculation with all the electrons."}, "notes": ["A Bader charge is not an oxidation state: in a salt it's usually smaller, and in an alloy it also counts how the atoms share the space.", "Our own script averages the atoms' charges, and gives any maximum of the density on a bond between two like atoms of a non-metal or metalloid to those atoms.", "The remaining notes are on the crystal's structure and ground state.", "In our tests on oxides, the gap in r²SCAN with a U missed measured ones by 0.5 eV on average, and was about as often too wide as too narrow.", "r²SCAN+U can choose the wrong magnetic order, or give one to a crystal that really has none."], "values": {"mean_charges_e": {"Ca": 1.63, "Ge": 2.44, "V": 1.57, "O": -1.35}, "mean_basin_volumes_Å3": {"Ca": 11.8, "Ge": 7.9, "V": 9.9, "O": 14.0}}, "structure": {"cell": {"a": 10.275, "b": 9.012, "c": 5.418, "beta": 104.23}, "sites": [["Ca", "4e", 0, 0.1965, 0.25], ["Ge", "8f", 0.2126, 0.0991, 0.7729], ["V", "4e", 0, 0.5854, 0.25], ["O", "8f", 0.1137, 0.4057, 0.1389], ["O", "8f", 0.134, 0.2604, 0.6514], ["O", "8f", 0.1415, 0.0333, 0.0239]], "relaxed_in": "r²SCAN+U (U = 1 eV on V)", "starting_structure": "a calculated one from the Materials Project"}, "ground_state": {"method": "r²SCAN+U", "program": "our DFT code", "energy_above_hull_meV_per_atom": 62, "magnetic_order": "antiferromagnetic"}, "notes_on_the_results": {"notes": ["The remaining notes are on the crystal's structure and ground state.", "The crystal's relaxation began in space group P2_1/c with 40 atoms in the primitive cell, and ended within 0.03 Å of the higher symmetry of space group C2/c."]}, "run_times": {"this_property": ["Our DFT code, r²SCAN+U single point with Bader charges (40 atoms, 84 k-points, spin-polarised): 1.9 min on 16 vCPUs (AMD EPYC)."]}}